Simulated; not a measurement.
{"formula": "Ba2Pd6ZnB", "space_group": "R-3m", "property": "relaxed structure and formation energy", "method": {"name": "r²SCAN", "program": "dft", "known_error": "On alloys and other crystals with few anions or none in our tests, it missed measured formation enthalpies by 0.05 eV per atom and volumes by 1.5% on average. Its competing phases and elements may have used any of our builds. Put on one zero, their energies agreed within 0.13 meV per atom in nine of ten, but about one magnetic run in fifty ended in another state."}, "notes": ["A learned potential took the relaxation's first steps, and DFT finished it. No distortion of lower symmetry was looked for, except any that an order of spins or orbitals brings, so the crystal may be unstable against one.", "The hull is built from a list of measured and predicted phases of these elements, in the same method. Most of those were relaxed by a learned potential and then loosely by DFT, which in a few left the potential's cell as it was.", "In our tests the cohesive energies of 22 transition metals missed by 0.4 eV per atom on average, and a compound carries its elements' errors in proportion.", "The states at the Fermi level are averaged over about 0.1 eV.", "Our list of phases has no other structure of this formula, so none was compared."], "structure": {"cell": {"a": 5.935, "c": 19.138}, "sites": [["Ba", "6c", 0, 0, 0.2786], ["Pd", "18h", 0.1576, 0.8424, 0.1087], ["Zn", "3a", 0, 0, 0], ["B", "3b", 0, 0, 0.5]], "relaxed_in": "r²SCAN", "before_relaxation": {"source": "a calculated one from the Alexandria database", "space_group": "R-3m", "cell": {"a": 6.014, "c": 19.282}, "sites": [["Ba", "6c", 0, 0, 0.2794], ["Pd", "18h", 0.1573, 0.8427, 0.1096], ["Zn", "3a", 0, 0, 0], ["B", "3b", 0, 0, 0.5]]}}, "values": {"formation_energy_eV_per_atom": -0.544, "energy_above_hull_meV_per_atom": 44, "cohesive_energy_eV_per_atom": 4.18, "band_gap_eV": 0.0, "states_at_fermi_level_per_eV_per_atom": 0.31, "unenhanced_sommerfeld_coefficient_mJ_per_K2_per_mol_of_atoms": 0.74, "density_g_per_cm3": 8.44, "volume_Å3_per_atom": 19.46, "magnetic_order": "none", "dimensions_of_bonding": 3, "is_polar": false, "nearest_neighbours_Å": {"Pd–B": 2.12, "Pd–Zn": 2.64, "Ba–Pd": 3.14}, "neighbours": {"Ba": "12 Pd (6 at 3.14, 3 at 3.61 and 3 at 3.63 Å), 3 Zn at 3.58 Å and 3 Ba at 4.02 Å", "Pd": "1 B at 2.12 Å, 1 Zn at 2.64 Å, 6 Pd (2 at 2.81, 2 at 2.86 and 2 at 3.13 Å) and 4 Ba (2 at 3.14, 1 at 3.61 and 1 at 3.63 Å)", "Zn": "6 Pd at 2.64 Å and 6 Ba at 3.58 Å [icosahedron]", "B": "6 Pd at 2.12 Å [BPd₆ octahedron, angles 85 to 95°]"}, "lowest_mixture_of_other_formulas": [{"formula": "BaPd4B", "space_group": "Pnma", "share_of_atoms": 0.471, "formation_energy_eV_per_atom": -0.524, "structure_is_from": "the Materials Project"}, {"formula": "BaPd3Zn2", "space_group": "P6/mmm", "share_of_atoms": 0.3, "formation_energy_eV_per_atom": -0.656, "structure_is_from": "Alexandria"}, {"formula": "BaPd2", "space_group": "Fd-3m", "share_of_atoms": 0.204, "formation_energy_eV_per_atom": -0.648, "structure_is_from": "the Materials Project"}, {"formula": "BaB6", "space_group": "Pm-3m", "share_of_atoms": 0.025, "formation_energy_eV_per_atom": -0.503, "structure_is_from": "the Materials Project"}], "energy_above_that_mixture_meV_per_atom": 44}, "notes_on_the_results": {"notes": ["The formation energy is relative to bcc Ba, fcc Pd (ferromagnetic in r²SCAN, unlike the real metal; the moments lower that metal by about 10 meV per Pd atom), hcp Zn and α-rhombohedral B.", "No lower state came from starting with parallel spins."]}, "run_times": {"relaxation_and_ground_state": ["The learned potential PET-MAD, first guess at the structure, which DFT may not use (10 atoms): 12 s on 4 vCPUs (AMD EPYC).", "r²SCAN single point, 5 runs (10 atoms): from 8 s (196 k-points, light settings) to 19 s (675 k-points) on 4 vCPUs (AMD EPYC), summing to 70 s.", "r²SCAN relaxation (10 atoms, 200 k-points, 5 steps): 10 s on 16 vCPUs (Intel Xeon).", "r²SCAN single point with band energies (10 atoms, 245 k-points, bands at 162 k-points): 17 s on 16 vCPUs (AMD EPYC).", "Together these used 13 vCPU-minutes."]}}